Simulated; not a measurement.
{"formula": "Mg3N2", "space_group": "Ia-3", "property": "point defect", "of": {"defect": "N vacancy", "site": ["N", "8a", 0, 0, 0]}, "method": {"name": "HSE06 supercell at one k-point, with the atoms held where r²SCAN left them after a search in PBEsol, and corrected for its size", "program": "VASP 6.6.1, with our DFT code for the band gap and the permittivities, and pydefect 0.10.1 for the correction", "known_error": "Seven anion vacancies' levels were 0.5 eV from measured ones on average."}, "notes": ["The remaining notes are on the crystal's structure and ground state.", "The gap in r²SCAN is typically 20 to 30% too narrow, by our tests."], "caution": "Some of these results are doubtful; see the notes after them.", "values": {"host_band_gap_eV": 2.75, "stable_charges": [3, 2, 1, 0], "transition_levels": [{"charges": "+3/+2", "above_valence_band_eV": 0.23, "below_conduction_band_eV": 2.52}, {"charges": "+2/+1", "above_valence_band_eV": 0.93, "below_conduction_band_eV": 1.83}, {"charges": "+1/0", "above_valence_band_eV": 2.72, "below_conduction_band_eV": 0.03, "kind": "shallow donor"}]}, "structure": {"cell": {"a": 9.932}, "sites": [["Mg", "48e", 0.0978, 0.139, 0.6323], ["N", "8a", 0, 0, 0], ["N", "24d", 0.2808, 0, 0.25]], "relaxed_in": "r²SCAN", "starting_structure": "a calculated one from the Materials Project"}, "ground_state": {"method": "r²SCAN", "program": "our DFT code", "energy_above_hull_meV_per_atom": 0, "magnetic_order": "none"}, "notes_on_the_results": {"notes": ["Charges from +3 to −1 were calculated, in a supercell of 80 atoms whose images lie 9.9 Å apart. There, at one mean-value k-point, away from Γ, VASP relaxed eleven defect structures with PBEsol, and then, with r²SCAN, the best at each charge that the defect held. A relaxation stops, often at its first step in the second functional, once it is predicted to gain under 4 meV more in the first or 8 meV in the second, and that gain is counted. One that runs out of steps may have up to 50 meV left. The size correction (after Kumagai and Oba) uses a static permittivity of 9.7. Of two sites it is on the one that is lowest at a charge of +3, by 0.21 eV in PBEsol. Its other charges were started only there, and on another site its levels may differ.", "VASP then ran HSE06 on four of the defect's structures and on the perfect cell, with the atoms held. Those are the states that were stable in r²SCAN or might become so, and the hybrid hasn't tested any other charge. The valence-band top is the perfect cell's highest level, moved by r²SCAN's step from its k-point to the true top, and the gap of 2.8 eV is HSE06's by our DFT code.", "As the Fermi level rises through the gap, the defect's charge goes from +3 to +2, then +1, then 0. (+3/+2) lies 0.23 eV above the valence-band top and 2.52 eV below the conduction-band bottom. (+2/+1) lies 0.93 eV above the valence-band top and 1.83 eV below the conduction-band bottom. (+1/0) is shallow: no deeper state of its electron was found, and a hydrogen-like model with a calculated band mass of 0.22 free-electron masses binds it by roughly 0.032 eV. No negative state was found to be stable in the gap.", "Counting from the valence-band top, the study from r²SCAN's energies, in the same gap, has (+3/+2) at 0.29 eV; (+2/+1) at 1.09 eV; (+1/0) shallow, about 0.032 eV from the conduction-band bottom by a hydrogen-like model.", "At a charge of +3, its 6 nearest Mg (at first 2.14 Å away) move about 0.35 Å outwards. At a charge of +2, with one unpaired electron, its 6 nearest Mg (at first 2.14 Å away) move about 0.25 Å outwards. At a charge of +1, its 6 nearest Mg (at first 2.14 Å away) move about 0.15 Å outwards.", "That near the valence-band top, and at so high a charge, (+3/+2) may not lie in the gap at all, given the error of the correction for the cell's size. No search was made for a distortion that traps its electron on the host's atoms, and one so light is taken to stay free.", "A shallow level's depth isn't the hybrid's own, since the model takes its mass and permittivity from the study in r²SCAN. HSE06 often makes so wide a gap too narrow, by a few tenths of an eV or, in the widest, by over 2 eV, so levels may lie further from one edge or both than is given, and one just inside the true gap may be missed."]}, "run_times": {"this_property": ["Our DFT code, r²SCAN single point (40 atoms, 3×3×3 k-mesh): 6 s on 4 vCPUs (Intel Xeon).", "Our DFT code, HSE06 single point with band energies (40 atoms, 3×3×3 k-mesh, bands at 1 k-point): 51 s on 16 vCPUs (AMD EPYC).", "Our DFT code, r²SCAN single point with band energies (40 atoms, 32 k-points, bands at 4 k-points): 11 s on 4 vCPUs (Intel Xeon).", "Our DFT code, r²SCAN DFPT Γ-point phonons, permittivity and Born charges with their ground state (40 atoms, 32 k-points, 32-point k-mesh for the density and further k-points of its own for the field's response): 98 s on 16 vCPUs (AMD EPYC).", "pydefect, finite-size charge corrections, 16 runs: 2 to 3 s each on 4 vCPUs, summing to 43 s.", "Its runs, timed or not, include those on the perfect crystal, and the semilocal search for the defect's structures."]}}